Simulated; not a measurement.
{"formula": "Cr2Mn3C2", "space_group": "C2/c", "property": "plasma frequency and Fermi velocity", "method": {"name": "r²SCAN", "program": "The DFT code and BoltzTraP2 26.3.1", "known_error": "In our tests on 28 metals, its plasma frequencies missed the measured ones by 13% in the median and were mostly too high, most of all in the magnets Fe and FeSn, at 1.7 and 2.6 times the measured."}, "notes": ["BoltzTraP2 interpolated the bands from 1103 irreducible k-points. The sums over the Fermi surface are at 300 K, without spin–orbit coupling. The plasma frequency is Drude's, unscreened. All electrons are taken to have one mean free path λ, which isn't calculated. Correlations that make electrons heavier are left out.", "These are the figures of the magnetic order that is given, and can change much with that order.", "The remaining notes are on the crystal's structure and ground state.", "r²SCAN puts the magnetic metals Cr, Fe and Co too low in energy beside many of their compounds, so one that has been made can seem unstable, most of all where that element is among its competing phases.", "r²SCAN can give a metal moments that are too large, or that the real one lacks, and can choose the wrong order."], "values": {"plasma_frequency_eV": 1.99, "rms_fermi_velocity_1e5_m_per_s": 2.23, "resistivity_times_mean_free_path_1e-16_ohm_m2": 29.8, "lowest_plasma_frequency_eV": 1.29, "highest_plasma_frequency_eV": 2.45, "resistivity_times_mean_free_path_along_best_axis_1e-16_ohm_m2": 21.2, "resistivity_times_mean_free_path_along_worst_axis_1e-16_ohm_m2": 61.7, "spin_polarisation_of_current_percent": -3}, "structure": {"cell": {"a": 11.743, "b": 4.753, "c": 5.171, "beta": 97.48}, "sites": [["Cr", "8f", 0.1007, 0.0875, 0.4239], ["Mn", "4e", 0, 0.5899, 0.25], ["Mn", "8f", 0.2104, 0.4099, 0.8072], ["C", "8f", 0.1069, 0.3052, 0.0897]], "relaxed_in": "r²SCAN", "starting_structure": "a calculated one, made by putting other elements into a structure from the Materials Project or the Crystallography Open Database and relaxing it with the learned potential PET-OMat"}, "ground_state": {"method": "r²SCAN", "program": "dft", "energy_above_hull_meV_per_atom": 98, "magnetic_order": "ferrimagnetic"}, "notes_on_the_results": {"notes": ["The plasma frequency is 2.45 eV at 5° from c, 2.05 along b and 1.29 at 5° from the normal to the bc plane, with a root mean square of 1.99.", "The resistivity times λ is 21.2 × 10⁻¹⁶ Ω m² at 5° from c, 27.0 along b and 61.7 at 5° from the normal to the bc plane, with a harmonic mean of 29.8.", "The mean plasma frequency is 1.39 eV for the majority spin and 1.43 eV for the minority spin, which add in squares. In these sums the two spins have 0.15 and 0.17 states per eV and atom, with root-mean-square velocities of 2.26 and 2.19 × 10⁵ m/s. With one relaxation time, the current's spin polarisation is 3%, in favour of the minority spin."]}, "run_times": {"this_property": ["r²SCAN single point with band energies, 7 runs (14 atoms, 720 k-points, spin-polarised): from 37 s (bands at 152 k-points) to 62 s (bands at 320 k-points) on 16 vCPUs (AMD EPYC), summing to 6.0 min.", "BoltzTraP2, band interpolation and Boltzmann transport, 3 runs (14 atoms, 13 bands): from 5 s (152 irreducible k-points) to 11 s (1,103 irreducible k-points) on 4 vCPUs (AMD EPYC), summing to 24 s.", "Together these used 97 vCPU-minutes."]}}